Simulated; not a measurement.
{"formula": "Ra3YbNb2O9", "space_group": "P-3m1", "property": "magnetic ground state among collinear orders", "method": {"name": "r²SCAN", "program": "dft", "known_error": "On compounds of Ce, Yb and the actinides in our tests, it told rightly whether a magnet has a net moment or is an antiferromagnet in 29 of 41, and gave moments to 30 of 43 that have no magnetic order."}, "notes": ["The moments are spins alone, and a site's is that within a sphere whose radius is about 0.4 of its atom's shortest bond.", "The values with spin–orbit coupling rest on a further run, with no atom moved and the spins started along c. All the others leave it out.", "The polarisation is averaged over about 0.1 eV, and is negative since it favours the spin of the negative moments.", "Nearly all the compounds of Ra from which the hull is built are copies of like elements' compounds, so a missing competing phase is likelier than usual.", "r²SCAN binds trivalent Yb too weakly, by about 0.6 eV for each Yb atom beyond its usual error, and divalent YbCl₂ by 0.4, in our tests against measurement. It also puts Yb's filled 4f levels too high, which narrows the gap of a compound of divalent Yb or closes it.", "This is the lowest state found from 12 collinear starts. The list's distances and energies, per Yb, are from rougher runs with fewer k-points, on the structure relaxed from parallel spins.", "r²SCAN can give a metal moments that are too large, or that the real one lacks, and can choose the wrong order."], "caution": "Some of these results are doubtful; see the notes after them.", "values": {"magnetic_order": "ferrimagnetic", "kind_of_order_is_decided_in_this_method": false, "net_moment_μB_per_formula_unit": 0.02, "magnetisation_T": 0.001, "site_moments_μB": {"Yb": 0.37, "Nb": -0.08}, "spin_polarisation_at_fermi_level_percent": -79, "with_spin_orbit": {"sizes_of_spin_moments_μB": {"Yb": 0.25}, "net_spin_moment_μB_per_formula_unit": 0.02}, "without_it_on_the_same_k_points": {"sizes_of_spin_moments_μB": {"Yb": 0.37}, "net_spin_moment_μB_per_formula_unit": 0.06}, "list_of_orders": [{"order": "parallel spins", "energy_meV_per_magnetic_atom": 0}, {"order": "spins opposed in 2/3 of the Yb–Yb pairs at 5.98 Å and all at 7.34 Å", "energy_meV_per_magnetic_atom": 2.2}, {"order": "spins opposed in none of the Yb–Yb pairs at 5.98 Å and all at 7.34 Å", "energy_meV_per_magnetic_atom": 5.8}, {"order": "no moments", "energy_meV_per_magnetic_atom": 21}]}, "structure": {"cell": {"a": 5.977, "c": 7.341}, "sites": [["Ra", "1a", 0, 0, 0], ["Ra", "2d", "1/3", "2/3", 0.3299], ["Yb", "1b", 0, 0, 0.5], ["Nb", "2d", "1/3", "2/3", 0.832], ["O", "3e", 0.5, 0, 0], ["O", "6i", 0.1772, 0.8228, 0.6838]], "relaxed_in": "r²SCAN", "starting_structure": "a guess, made by putting other elements into another crystal's structure, with its cell estimated from like compounds, by learned potentials and a fit to DFT's volumes"}, "ground_state": {"method": "r²SCAN", "program": "dft", "energy_above_hull_meV_per_atom": 0}, "notes_on_the_results": {"notes": ["By their coarse meshes of k-points, the list's energies can be several meV off.", "The magnetic order is undecided, since the lowest states are too close to rank with confidence. The values are for one of them. The sites' moments are largely cancelled by an opposed spin that is spread over the other atoms and between them.", "The spin of the positive moments has a gap of 0.75 eV, with the Fermi level within 0.05 eV of its upper edge.", "With an open 4f shell on Yb, the crystal may really have a gap: in our tests r²SCAN left none in NaYbS₂, to which HSE06 gave 2.2 eV."]}}